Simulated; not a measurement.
{"material": "amorphous SiO₂/largely crystalline HfO₂ with an oxide layer of 75% Ta and 25% Sc", "family": "dipole layers between amorphous silica and largely crystalline hafnia", "design": {"dopant": "Sc", "codopant": "Ta", "share": 75}, "added_cations_1e14_per_cm2": {"Sc": 1.81, "Ta": 5.44}, "method": "Learned potentials made this structure. NEP89 quenched the two films, and PET-MAD relaxed them, and then, with every mass set to 25 u, melted the middle of the stack at 5000 K, held it at 3200 K for 4.5 ps, cooled it to 1400 K in 9 ps and then to 100 K, and relaxed it. r²SCAN at 500 eV (PAW, Γ point, dipole correction) then relaxed it for up to 12 steps, towards 0.12 eV/Å. Atoms tagged 0 stayed where the potentials put them, and those tagged 2 moved as one body. The undoped stacks' and crystalline oxides' values were calculated beforehand in the DFT code, with the same PAW files. A threshold shift is the vacuum step of a blank, which is the same stack with a layer of HfO₂, less this stack's.", "check_against_measurements": "This method missed its check: for six elements, differences between mean shifts were 0.32 V off, where 0.25 was allowed and predicting no change gives 0.44. That supports a large change's direction, and not its size. The other quantities are unchecked. Measured with Sc alone, in other stacks: −0.05 V for a whole film of its oxide, with fixed charge taken out (Adachi et al., ECS Transactions 11(4), 157, 2007).", "limits": "There is no silicon channel, gate metal or fixed charge, and the layer was put at the interface by hand. The potentials have no explicit long-range electrostatics. PET-MAD's energies favour large dipoles more than r²SCAN's do, so it probably exaggerates differences between layers. The slab's free faces can set its gap. The melt's height is fixed by an assumed volume for each oxide, which the added thickness mostly repeats.", "note": "This is one small glass. Its step scatters from glass to glass by 0.6 to 1.2 V, depending on the layer, so only the mean of many is a prediction. A state's shares are as the DFT code divides it among the atoms, and another division would give other shares.", "zero_of_the_shifts": "The blank only adds HfO₂ to HfO₂, which should shift nothing, yet its vacuum step lies 0.26 ± 0.05 V from that of the stack with no layer, for an unknown cause. So the zero of these shifts is unsure by about that much, and those from the blank were mostly more negative than the measured ones. This layer's mean shift is negative from the blank and positive from the stack with no layer, so the calculation doesn't show which way it moves a threshold.", "threshold_shift_of_all_cells_V": {"mean": -0.075, "standard_error": 0.071, "cells": 124, "mean_from_the_stack_with_no_layer": 0.193}, "r2SCAN": {"vacuum_step_hafnia_less_silica_eV": -1.604, "slab_gap_eV": 3.933, "highest_filled_state_shares": {"Si": 0.0, "O": 0.94, "Hf": 0.05, "Sc": 0.0, "Ta": 0.0}, "lowest_empty_state_shares": {"Si": 0.0, "O": 0.37, "Hf": 0.09, "Sc": 0.01, "Ta": 0.53}, "threshold_shift_V": 0.2, "largest_force_left_eV_per_angstrom": 0.107, "dopants": {"Sc": {"effective_coordination_number": 5.52, "oxygen_bond_angstrom": 2.103, "share_of_its_oxygens_on_Si": 0.2, "share_of_its_oxygens_on_Hf": 0.8}, "Ta": {"effective_coordination_number": 5.07, "oxygen_bond_angstrom": 1.94, "share_of_its_oxygens_on_Si": 0.15, "share_of_its_oxygens_on_Hf": 0.74}}, "Si_O_Si_bridges": 44, "oxygens_on_one_Si": 8, "O_O_bonds": 0}, "structure_from_the_learned_potentials": {"cell_angstrom": [10.5, 10.5, 29.0], "elements": "Si O Si O O Si Si O Si O O O O Si O Si O O O O Si O Si O O Si Si Si O O O O Si O O Si O O O Si O O O Si O Si O O O O O O O Si Si O O O O O O O Si Si Si O Si O O Si O O O Hf O O O Hf Hf O Hf O O O O O O O O O O Hf O O O Hf O O O Hf O O O O O Hf O O O Hf O Hf O Hf Hf O Hf O O O O O Hf Hf O Hf Hf O O O Hf O Hf Hf O O Hf O O O Hf O Hf Hf O O Sc O Ta Sc O O Ta O O O O O O O O O O O Ta Ta O Ta Ta O", "tags": "00001100011011111111101000011110101011010100110101001100111000000000110012211121221212212221111111212211222122122122121112221111221221122122211111111111111111111111111111", "positions_angstrom": [[4.75, 7.036, 8.408], [2.42, 5.132, 5.662], [0.911, 1.338, 5.927], [9.968, 1.146, 5.158], [8.588, 0.832, 11.697], [7.274, 5.62, 9.084], [4.015, 5.354, 6.04], [6.361, 6.863, 8.618], [9.177, 10.267, 5.591], [10.126, 7.567, 9.474], [5.7, 0.879, 11.624], [8.077, 5.046, 7.761], [1.298, 4.089, 15.296], [4.244, 0.724, 10.845], [1.686, 3.442, 12.851], [9.858, 6.203, 10.33], [2.329, 4.116, 10.324], [10.46, 6.331, 11.822], [4.544, 0.921, 9.251], [1.924, 8.861, 9.378], [1.527, 4.796, 9.092], [4.184, 5.686, 7.649], [2.974, 8.417, 10.555], [8.884, 2.545, 7.873], [4.571, 6.675, 5.252], [6.017, 2.934, 6.015], [1.333, 4.062, 6.256], [7.156, 1.39, 11.076], [2.117, 7.79, 11.805], [6.272, 4.688, 9.961], [3.74, 9.718, 11.113], [9.097, 10.41, 7.231], [0.581, 3.368, 14.079], [2.568, 8.235, 5.271], [3.07, 1.748, 11.298], [8.727, 3.839, 6.9], [0.466, 0.111, 12.075], [7.112, 1.131, 9.466], [7.56, 3.459, 5.81], [0.825, 7.383, 12.726], [10.188, 4.301, 6.263], [7.343, 2.93, 11.444], [1.618, 2.688, 5.421], [0.97, 7.788, 8.624], [1.803, 6.362, 8.72], [10.123, 0.987, 11.035], [4.386, 8.223, 7.348], [0.437, 2.376, 10.875], [6.209, 0.022, 7.267], [9.867, 0.481, 9.546], [0.701, 8.116, 7.089], [10.209, 9.089, 5.071], [10.464, 4.894, 9.569], [1.926, 2.907, 11.342], [6.171, 10.5, 5.637], [0.667, 1.459, 7.527], [8.27, 6.051, 10.293], [4.851, 3.9, 11.993], [4.076, 7.412, 9.856], [5.818, 1.536, 5.176], [7.659, 10.104, 5.061], [1.819, 3.884, 7.777], [4.148, 8.184, 5.725], [5.887, 1.155, 8.377], [1.2, 8.951, 5.785], [4.926, 4.071, 5.623], [9.696, 1.158, 8.117], [5.078, 9.391, 5.136], [6.885, 4.93, 12.941], [6.365, 4.211, 11.52], [1.77, 10.483, 5.797], [5.759, 2.565, 7.586], [4.191, 7.914, 20.01], [4.352, 2.486, 23.514], [0.352, 9.489, 21.926], [9.026, 6.325, 18.755], [7.25, 2.566, 18.594], [5.399, 9.52, 19.791], [7.018, 7.736, 22.412], [4.071, 9.583, 18.193], [4.355, 5.984, 23.513], [3.209, 0.736, 23.936], [9.491, 0.811, 20.326], [5.651, 7.734, 23.884], [1.144, 5.093, 17.987], [0.354, 5.988, 21.926], [5.602, 9.488, 21.928], [9.509, 4.059, 19.74], [0.399, 4.235, 23.881], [8.128, 2.486, 22.123], [8.13, 5.986, 22.121], [5.007, 4.259, 13.943], [6.721, 7.737, 20.138], [3.958, 5.742, 14.569], [4.267, 4.01, 19.756], [5.131, 6.031, 19.906], [6.531, 7.814, 16.361], [1.579, 0.76, 20.248], [8.458, 4.236, 23.934], [0.279, 5.761, 19.69], [5.6, 2.487, 21.927], [3.21, 7.737, 23.935], [8.872, 6.662, 14.912], [9.028, 9.155, 19.084], [0.349, 2.485, 21.923], [9.604, 2.485, 23.511], [3.208, 4.236, 23.939], [3.096, 0.784, 16.52], [5.65, 4.235, 23.884], [9.606, 9.485, 23.514], [3.602, 7.279, 16.702], [9.603, 5.985, 23.511], [0.402, 0.737, 23.883], [7.963, 4.457, 18.509], [1.767, 4.236, 22.41], [2.88, 9.487, 22.124], [10.378, 7.983, 15.526], [5.602, 5.985, 21.926], [6.329, 5.932, 18.188], [1.588, 9.74, 18.33], [1.128, 7.694, 20.041], [8.46, 0.738, 23.938], [4.354, 9.486, 23.513], [7.017, 0.736, 22.413], [9.799, 1.698, 18.062], [0.232, 9.632, 19.877], [7.699, 7.774, 18.224], [6.73, 9.622, 18.178], [2.877, 2.487, 22.125], [2.881, 5.985, 22.124], [5.609, 2.458, 19.795], [5.65, 0.738, 23.885], [1.767, 0.735, 22.409], [2.737, 7.947, 18.303], [1.09, 7.392, 16.913], [8.129, 9.486, 22.13], [1.769, 7.736, 22.41], [6.769, 0.69, 20.281], [8.46, 7.733, 23.938], [0.401, 7.737, 23.882], [7.016, 4.236, 22.41], [6.699, 4.367, 20.276], [8.207, 0.698, 18.693], [0.221, 2.377, 19.71], [8.79, 8.78, 16.618], [0.05, 1.805, 14.179], [2.23, 5.802, 15.729], [6.369, 4.844, 15.347], [10.083, 0.008, 13.814], [5.205, 6.265, 16.302], [1.221, 6.82, 14.21], [3.203, 6.052, 19.099], [8.258, 4.971, 14.793], [10.269, 8.519, 13.275], [3.725, 4.581, 16.903], [6.962, 0.919, 16.558], [4.799, 2.462, 14.819], [1.514, 4.186, 20.312], [8.267, 10.123, 14.374], [9.608, 4.084, 13.805], [4.727, 1.908, 17.959], [0.51, 9.889, 15.26], [5.341, 10.023, 15.231], [4.188, 0.774, 20.054], [7.126, 9.654, 15.857], [4.88, 1.176, 16.124], [8.581, 4.427, 16.548], [2.789, 4.231, 18.445], [2.94, 0.685, 18.527], [2.002, 2.426, 18.428]]}, "structure_after_r2SCAN": {"cell_angstrom": [10.5, 10.5, 29.0], "elements": "Si O Si O O Si Si O Si O O O O Si O Si O O O O Si O Si O O Si Si Si O O O O Si O O Si O O O Si O O O Si O Si O O O O O O O Si Si O O O O O O O Si Si Si O Si O O Si O O O Hf O O O Hf Hf O Hf O O O O O O O O O O Hf O O O Hf O O O Hf O O O O O Hf O O O Hf O Hf O Hf Hf O Hf O O O O O Hf Hf O Hf Hf O O O Hf O Hf Hf O O Hf O O O Hf O Hf Hf O O Sc O Ta Sc O O Ta O O O O O O O O O O O Ta Ta O Ta Ta O", "tags": "00001100011011111111101000011110101011010100110101001100111000000000110012211121221212212221111111212211222122122122121112221111221221122122211111111111111111111111111111", "positions_angstrom": [[4.75, 7.036, 8.408], [2.42, 5.132, 5.662], [0.911, 1.338, 5.927], [9.968, 1.146, 5.158], [8.601, 0.794, 11.684], [7.27, 5.616, 9.065], [4.015, 5.354, 6.04], [6.361, 6.863, 8.618], [9.177, 10.267, 5.591], [10.119, 7.556, 9.458], [5.714, 0.844, 11.603], [8.077, 5.046, 7.761], [1.267, 3.976, 15.256], [4.253, 0.7, 10.831], [1.709, 3.371, 12.826], [9.846, 6.176, 10.284], [2.296, 4.116, 10.32], [10.492, 6.25, 11.758], [4.548, 0.888, 9.239], [1.929, 8.86, 9.372], [1.512, 4.794, 9.08], [4.184, 5.686, 7.649], [2.983, 8.406, 10.541], [8.884, 2.545, 7.873], [4.571, 6.675, 5.252], [6.017, 2.934, 6.015], [1.333, 4.062, 6.256], [7.172, 1.348, 11.052], [2.146, 7.731, 11.768], [6.277, 4.653, 9.906], [3.736, 9.703, 11.121], [9.097, 10.41, 7.231], [0.576, 3.268, 14.02], [2.568, 8.235, 5.271], [3.075, 1.728, 11.249], [8.727, 3.839, 6.9], [0.486, 0.029, 12.006], [7.122, 1.109, 9.446], [7.56, 3.459, 5.81], [0.856, 7.292, 12.66], [10.188, 4.301, 6.263], [7.369, 2.894, 11.386], [1.618, 2.688, 5.421], [0.97, 7.788, 8.624], [1.802, 6.362, 8.733], [10.131, 0.944, 11.012], [4.386, 8.223, 7.348], [0.439, 2.337, 10.853], [6.209, 0.022, 7.267], [9.861, 0.452, 9.528], [0.701, 8.116, 7.089], [10.209, 9.089, 5.071], [10.433, 4.876, 9.497], [1.926, 2.874, 11.305], [6.171, 10.5, 5.637], [0.667, 1.459, 7.527], [8.257, 6.05, 10.279], [4.866, 3.807, 11.904], [4.089, 7.41, 9.852], [5.818, 1.536, 5.176], [7.659, 10.104, 5.061], [1.819, 3.884, 7.777], [4.148, 8.184, 5.725], [5.887, 1.155, 8.377], [1.2, 8.951, 5.785], [4.926, 4.071, 5.623], [9.696, 1.158, 8.117], [5.078, 9.391, 5.136], [6.877, 4.881, 12.862], [6.374, 4.158, 11.45], [1.77, 10.483, 5.797], [5.759, 2.565, 7.586], [4.246, 7.752, 19.879], [4.399, 2.317, 23.359], [0.398, 9.321, 21.771], [9.077, 6.158, 18.59], [7.296, 2.395, 18.45], [5.447, 9.357, 19.642], [7.065, 7.567, 22.256], [4.11, 9.418, 18.062], [4.401, 5.816, 23.358], [3.256, 0.568, 23.781], [9.547, 0.656, 20.162], [5.698, 7.566, 23.729], [1.214, 4.96, 17.848], [0.401, 5.819, 21.771], [5.649, 9.32, 21.772], [9.563, 3.897, 19.58], [0.446, 4.067, 23.726], [8.175, 2.317, 21.968], [8.177, 5.818, 21.966], [4.999, 4.123, 13.857], [6.771, 7.573, 19.988], [3.963, 5.613, 14.459], [4.325, 3.841, 19.605], [5.189, 5.865, 19.759], [6.583, 7.642, 16.229], [1.629, 0.594, 20.094], [8.505, 4.068, 23.779], [0.319, 5.595, 19.531], [5.646, 2.319, 21.772], [3.257, 7.568, 23.78], [8.907, 6.534, 14.829], [9.058, 8.979, 18.969], [0.396, 2.316, 21.768], [9.65, 2.316, 23.355], [3.254, 4.068, 23.784], [3.104, 0.61, 16.379], [5.696, 4.066, 23.728], [9.653, 9.317, 23.359], [3.634, 7.113, 16.591], [9.65, 5.816, 23.356], [0.449, 0.569, 23.728], [8.004, 4.287, 18.364], [1.814, 4.068, 22.255], [2.927, 9.318, 21.969], [10.403, 7.871, 15.434], [5.649, 5.817, 21.771], [6.377, 5.763, 18.045], [1.625, 9.577, 18.195], [1.183, 7.526, 19.894], [8.507, 0.57, 23.783], [4.401, 9.318, 23.358], [7.064, 0.568, 22.257], [9.845, 1.551, 17.903], [0.273, 9.459, 19.727], [7.744, 7.607, 18.081], [6.763, 9.46, 18.013], [2.924, 2.318, 21.97], [2.928, 5.817, 21.969], [5.653, 2.283, 19.638], [5.697, 0.569, 23.73], [1.813, 0.567, 22.254], [2.783, 7.786, 18.188], [1.11, 7.263, 16.806], [8.176, 9.318, 21.975], [1.816, 7.568, 22.254], [6.822, 0.517, 20.125], [8.507, 7.565, 23.782], [0.448, 7.569, 23.727], [7.063, 4.068, 22.254], [6.752, 4.203, 20.124], [8.265, 0.533, 18.542], [0.276, 2.218, 19.547], [8.819, 8.673, 16.511], [0.044, 1.712, 14.109], [2.241, 5.678, 15.636], [6.37, 4.675, 15.242], [10.099, -0.09, 13.742], [5.247, 6.124, 16.177], [1.253, 6.705, 14.126], [3.278, 5.885, 18.954], [8.261, 4.855, 14.664], [10.3, 8.427, 13.197], [3.768, 4.408, 16.754], [6.972, 0.777, 16.399], [4.789, 2.287, 14.663], [1.564, 4.02, 20.155], [8.276, 9.998, 14.253], [9.618, 3.984, 13.678], [4.769, 1.722, 17.814], [0.506, 9.788, 15.2], [5.36, 9.85, 15.091], [4.235, 0.613, 19.92], [7.144, 9.512, 15.73], [4.876, 1.002, 15.964], [8.593, 4.267, 16.405], [2.848, 4.066, 18.3], [2.977, 0.521, 18.393], [2.051, 2.262, 18.275]]}, "run_times": ["melt and quench of 2 cells with the learned potential PET-MAD, 64 runs (170 atoms): 2,195 to 5,505 s each on 4 vCPUs (AMD EPYC, Intel Xeon).", "r²SCAN relaxation, 126 runs (170 atoms): 146 to 971 s each on 16 vCPUs (AMD EPYC, Intel Xeon).", "HSE06 single point, 4 runs (170 atoms): 446 to 531 s each on 16 vCPUs (AMD EPYC)."]}